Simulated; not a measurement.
{"formula": "SrCu2ZnAl", "space_group": "Imm2", "property": "orbital make-up of the electronic states", "method": {"name": "r²SCAN, with Löwdin's projections of the states", "program": "our DFT code", "known_error": "In our tests on 61 crystals, our DFT code and VASP agreed within 0.05 eV on a centre and 1 point on a share nine times in ten, but another choice of orbitals often changes a share by 10 to 60% of itself, and typically moves a centre by 0.1 eV, or by 0.3 for an early metal's d and 0.7 for a metal's p."}, "notes": ["Our DFT code projects the states on free atoms' orbitals, made orthogonal by Löwdin's method, and our own script averages over energy, so counts and shares are approximate.", "A shell's centre is the mean energy of the middle 80% of its filled states, over all its element's atoms, and its marks are the means around their 10% and 90% points. Its count includes its share of the bonds, so a formally empty shell has one too.", "In our tests against measurement (in arXiv:1505.05245 and arXiv:2007.11150), r²SCAN put the d states of Zn and Cd 1.6 to 3.2 eV too high.", "Energies are from the Fermi level, and states are counted down to −12 eV, or −17 for Zn 3d and Al 3p. A shell may have gaps between its marks, so its centre is a mean and needn't be a level. Weight in a distant band can pull a mark far out, and the centre too.", "Densities of states are of both spins, and are converged to about 5%, except beside narrow peaks and in dips. Those at the Fermi level are averaged over about 0.1 eV, so beside a steep edge they take in its tail.", "The rest of the states lies in shells that aren't named, such as most elements' outer s, or in no orbital, as between the atoms. Most metals' empty p shells aren't projected on, so their neighbours' counts and shares take in part of that weight.", "The empty d shell of Sr is projected on for the shares, and not for the counts.", "The d shell of Sr is wide enough to take in part of the neighbours' states, so its weight at the Fermi level can be too high."], "values": {"filled_shells": {"Cu 3d": {"electrons_per_atom": 9.8, "centre_eV": -3.07, "lower_mark_eV": -3.7, "upper_mark_eV": -2.2}, "Zn 3d": {"electrons_per_atom": 10.0, "centre_eV": -7.48, "lower_mark_eV": -7.6, "upper_mark_eV": -7.4}, "Al 3p": {"electrons_per_atom": 3.0, "centre_eV": -2.51, "lower_mark_eV": -5.8, "upper_mark_eV": -0.3}}, "states_at_the_fermi_level_per_eV_per_atom": 0.39, "mean_states_per_eV_per_atom_in_ranges_from_the_fermi_level": {"−1.5 to 0 eV": 0.42, "−0.3 to 0 eV": 0.38, "0 to 0.3 eV": 0.5, "0 to 1.5 eV": 0.44}, "shares_at_the_fermi_level_percent": {"Al 3p": 35, "Sr 4d": 24, "Cu 3d": 9, "the rest": 31}, "states_at_the_fermi_level_per_eV_per_atom_of_its_element": {"Sr 4d": 0.47, "Cu 3d": 0.092, "Zn 3d": 0.01, "Al 3p": 0.67}}, "structure": {"cell": {"a": 4.1, "b": 4.282, "c": 10.781}, "sites": [["Sr", "2a", 0, 0, 0], ["Cu", "2a", 0, 0, 0.3809], ["Cu", "2b", 0, 0.5, 0.2565], ["Zn", "2a", 0, 0, 0.6215], ["Al", "2b", 0, 0.5, 0.7556]], "relaxed_in": "r²SCAN", "starting_structure": "a calculated one from the Alexandria database"}, "ground_state": {"method": "r²SCAN", "program": "our DFT code", "energy_above_hull_meV_per_atom": 116, "magnetic_order": "none"}, "notes_on_the_results": {"notes": ["Within 1.5 eV of the Fermi level the density of states, per eV and atom and averaged over about 0.1 eV, is highest (0.60) at +0.30 eV. Within 1.5 eV of the Fermi level it is lowest (0.32) at −1.35 eV."]}, "run_times": {"this_property": ["Our DFT code, r²SCAN single point with density of states, 2 runs (5 atoms, 9×9×9 k-mesh, 17×17×17 k-mesh for the density of states): 25 to 26 s each on 16 vCPUs (AMD EPYC).", "Of these, the runs added for the analysis of the shells (methods run: r²SCAN) used 6.7 vCPU-minutes.", "Of these, the runs added for the analysis of the Fermi level (methods run: r²SCAN) used 6.9 vCPU-minutes.", "A calculation may also rest on runs that weren't added for it."]}}